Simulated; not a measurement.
{"formula": "Mg4TiN4", "space_group": "P-1", "property": "band gap under pressure", "method": {"name": "r²SCAN, from cells of slightly less and more volume with the shape and atoms relaxed, at 0 K", "program": "dft", "known_error": "In our tests of r²SCAN on nine mostly stiff crystals without moments, the gap's dE/d ln V was on average 1.0 eV from the measured one and its dE/dP 7 meV per GPa, though a soft crystal's error per GPa can be many times that."}, "notes": ["The remaining notes are on the crystal's structure and ground state.", "The gap in r²SCAN is typically 20 to 30% too narrow, by our tests."], "structure": {"cell": {"a": 5.424, "b": 5.443, "c": 8.218, "alpha": 70.68, "beta": 83.59, "gamma": 68.87}, "sites": [["Mg", "2i", 0.2267, 0.3235, 0.2957], ["Mg", "2i", 0.2366, 0.5549, 0.9259], ["Mg", "2i", 0.242, 0.9793, 0.0867], ["Mg", "2i", 0.2548, 0.7401, 0.5028], ["Ti", "2i", 0.2222, 0.1072, 0.7301], ["N", "2i", 0.0063, 0.9148, 0.696], ["N", "2i", 0.01, 0.309, 0.8792], ["N", "2i", 0.3404, 0.3196, 0.5267], ["N", "2i", 0.4929, 0.8088, 0.8915]], "relaxed_in": "r²SCAN", "starting_structure": "a calculated one from the Materials Project"}, "values": {"gap_slope_with_pressure_meV_per_GPa": 14.3, "gap_slope_with_log_volume_eV": -1.9, "least_direct_gap_slope_with_log_volume_eV": -2.72, "hydrostatic_bulk_modulus_GPa": 132}, "ground_state": {"method": "r²SCAN", "program": "dft", "energy_above_hull_meV_per_atom": 34, "band_gap_eV": 2.23, "magnetic_order": "none"}, "notes_on_the_results": {"notes": ["With 2% less and more volume (steps of 0.02 in ln V), and the shape and atoms relaxed, the pressure changes by +2.75 and −2.53 GPa, which is a bulk modulus of 132 GPa. Each 1% of volume changes a by 0.33%, b by 0.34% and c by 0.33%, and the angles too.", "The r²SCAN gap changes by +37 meV when squeezed and by −39 meV when stretched, so dE/d ln V is −1.90 eV and dE/dP is 14.3 meV per GPa.", "The least direct gap changes by +54 meV when squeezed and by −55 meV when stretched, so its dE/d ln V is −2.72 eV and its dE/dP is 20.6 meV per GPa."]}, "run_times": {"this_property": ["r²SCAN relaxation in a fixed cell, 9 runs (18 atoms, 196 k-points): from 13 s (2 steps) to 33 s (4 steps) on 16 vCPUs (AMD EPYC), summing to 3.4 min.", "r²SCAN single point with band energies, 3 runs (18 atoms, 60 k-points): from 8 s (bands at 93 k-points) to 10 s (bands at 107 k-points) on 16 vCPUs (AMD EPYC), summing to 26 s.", "Together these used 62 vCPU-minutes."]}}